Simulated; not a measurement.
{"formula": "Ba2HfNbN4", "space_group": "P4mm", "property": "electric field gradients and quadrupole couplings", "method": {"name": "r²SCAN", "program": "dft", "known_error": "In our tests on 74 crystals, 83 quadrupole couplings of various elements lay typically 10% from the measured ones, and within 25% four times in five, though small ones can be far off."}, "notes": ["The gradients are for atoms at rest. Vzz is the tensor's principal value of largest size. A coupling is the size of eQVzz/h, for the isotope's tabulated quadrupole moment Q (Stone, IAEA, INDC(NDS)-0833, 2021). A site's number counts its element's sites in the structure's order.", "Spin–orbit coupling is left out, which can move the gradients at and beside Hf. In our tests it moved some heavy elements' by next to nothing, and Bi's in Bi₂Se₃ by over half."], "values": {"sites": {"Ba1": {"Vzz_1e21_V_per_m2": 4.31, "asymmetry": 0.0, "isotope": "137Ba", "quadrupole_coupling_size_MHz": 24.6, "highest_NQR_line_MHz": 12.3}, "Ba2": {"Vzz_1e21_V_per_m2": 16.0, "asymmetry": 0.0, "isotope": "137Ba", "quadrupole_coupling_size_MHz": 91.4, "highest_NQR_line_MHz": 45.7}, "Hf": {"Vzz_1e21_V_per_m2": 9.38, "asymmetry": 0.0, "isotope": "177Hf", "quadrupole_coupling_size_MHz": 764, "highest_NQR_line_MHz": 164}, "Nb": {"Vzz_1e21_V_per_m2": 10.4, "asymmetry": 0.0, "Vzz_axis": "along c (towards a neighbouring N)", "isotope": "93Nb", "quadrupole_coupling_size_MHz": 80.2, "highest_NQR_line_MHz": 13.4}, "N1": {"Vzz_1e21_V_per_m2": -2.04, "asymmetry": 0.0, "isotope": "14N", "quadrupole_coupling_size_MHz": 1.01, "highest_NQR_line_MHz": 0.758}, "N2": {"Vzz_1e21_V_per_m2": -1.95, "asymmetry": 0.0, "isotope": "14N", "quadrupole_coupling_size_MHz": 0.966, "highest_NQR_line_MHz": 0.725}, "N3": {"Vzz_1e21_V_per_m2": -1.35, "asymmetry": 0.32, "isotope": "14N", "quadrupole_coupling_size_MHz": 0.667, "highest_NQR_line_MHz": 0.554}}}, "structure": {"cell": {"a": 4.114, "c": 8.26}, "sites": [["Ba", "1a", 0, 0, 0], ["Ba", "1b", 0.5, 0.5, 0.3071], ["Hf", "1a", 0, 0, 0.5763], ["Nb", "1b", 0.5, 0.5, 0.7397], ["N", "1a", 0, 0, 0.3367], ["N", "1b", 0.5, 0.5, 0.9638], ["N", "2c", 0.5, 0, 0.6642]], "relaxed_in": "r²SCAN", "starting_structure": "a calculated one from the Open Quantum Materials Database"}, "ground_state": {"method": "r²SCAN", "program": "dft", "energy_above_hull_meV_per_atom": 72, "magnetic_order": "none"}, "notes_on_the_results": {"notes": ["By Löwdin's projections, Nb's d orbitals hold 3.66 electrons, and dxy + dx²−y² − (dxz + dyz)/2 − dz² is +0.03, with z along the axis of Vzz. These counts move charge from anions to cations, so they compare only between sites with like neighbours, and to about 0.03 electron. A positive imbalance makes Vzz more positive, but uneven p orbitals, which aren't counted, often outweigh it.", "At Ba1, Ba2, Hf, N1, N2 and N3, a coarser mesh of k-points may change the gradient by up to a quarter, or by 0.04 × 10²¹ V/m² where it is small."]}, "run_times": {"this_property": ["r²SCAN single point with electric field gradients (8 atoms, 2,744 k-points): 16 s on 16 vCPUs (AMD EPYC).", "r²SCAN single point with electric field gradients (8 atoms, 1,280 k-points): 23 s on 4 vCPUs (AMD EPYC).", "r²SCAN single point (8 atoms, 576 k-points): 60 s on 4 vCPUs (Intel Xeon).", "Together these used 9.8 vCPU-minutes."]}}